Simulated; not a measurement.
{"property": "core-level binding energies and their shifts (XPS)", "surface": "bare CoSi₂(111), ending in a Si–Co–Si trilayer", "species": "Cl (chlorine atom), adsorbed whole. It is bonded to 1 Co and 1 Si of the surface.", "structure_from": "r²SCAN+rVV10 in our DFT code relaxed it, after a search with a learned potential. It's the lowest structure found in which the adsorbate stays whole, and its reactions, which may lead lower, weren't searched for. In that functional it lies at -3.45 eV from the clean slab and the free adsorbate.", "series": ["Core levels after adsorption of single atoms on bare CoSi₂(111), ending in a Si–Co–Si trilayer, changing the element", "Core levels after adsorption of Cl on bare silicides and aluminides, changing the compound"], "slab": "The slab was cut from the bulk crystal, with 3 Si–Co–Si trilayers. The lowest is held at the bulk's places. Here its cell has 54 Si, 27 Co and Cl in all, on 1.10 nm², which makes 0.91 of the added species per nm².", "definition": "A binding energy is the energy that takes one electron out of that atom's core shell, with the other electrons relaxed and the nuclei held, as in the main line of an X-ray photoelectron spectrum (XPS). It counts from the Fermi level. For a shift from a gas, the clean face's work function is added. A shift is this line less the other, so that a positive one is a higher binding energy. Its initial-state part is the change in the depth of the shell's Kohn–Sham level without a hole, and its final-state part is the rest, which is negative where the hole is better screened. Satellites, multiplets and vibrations are left out.", "method": "Plane-wave PAW DFT in VASP 6.6.1, in r²SCAN, RPBE and PBEsol, all on that one structure, with a cutoff of 450 eV, real-space projectors, Gaussian smearing of 0.15 eV, a shifted 3×3 mesh, and the Coulomb kernel cut off across the vacuum. The PAW files are Si_GW, Co and Cl_GW. Each energy is the difference of two self-consistent total energies, with and without the hole (ΔSCF). The hole is spherical and has no spin, and the rest of the core is frozen. The runs have no spin. The electron goes to the Fermi level. Our own classical correction, for a charge and its mirror image with the calculated dipole, takes out the repulsion of the hole's periodic images. Charges are Bader's, from critic2, and count the hole's own. They're only a rough guide to a shift, since a hole makes its atom's basin swell, and the border between two atoms of one element moves easily. So a species' gain of Bader electrons overstates what the hole draws from the slab, most of all where its atom is bonded to the surface. A bond here is a distance within about 0.4 Å of the sum of two covalent radii.", "scale": "The calculation gives only differences, so each functional is made to match one measured line of each element, which no shift depends on: Cl 2p3/2 at 207.39 eV in HCl gas (as given by Beach, 1985); Co 2p3/2 at 778.06 eV from the Fermi level in CoTe₂ (as given by Shelke et al., 2025); Si 2p3/2 at 107.1 eV in SiH4 gas (our estimate from the 107.3 eV that Ozaki et al., 2016 give for Si 2p, which we take for the doublet's centre).", "known_errors": "Our lab check was on faces of metals, clean and with atoms or small molecules. r²SCAN missed 19 measured shifts of the substrate's own top atoms by 0.07 eV on average, or 20% of their mean size (RPBE by 0.06 eV and PBEsol by 0.06 eV), and by 0.1 at most, and had the right sign in 15 of the 15 of 0.2 eV or more. It missed 34 binding energies by 0.20 eV on average, or 0.05% (RPBE by 0.26 eV and PBEsol by 0.27 eV), and by 0.7 at most. In a change of those from one species or surface to another it missed by 0.29 eV, or 23% of the changes' mean size. That met our own marks. It had no case like this one, with such a species on this sort of substrate, so these values' errors may be larger. The scale of Co is set in a metallic crystal, and carries over to other materials less well. On such scales r²SCAN's binding energies of gases were off from measurements by -0.1 to +0.1 eV for Sn, -1.2 to -0.3 eV for Ti, -1.1 to -0.3 eV for Cr, +0.3 to +0.4 eV for Fe and +0.2 to +0.9 eV for Co (at most 0.3%), and no other element was tested. A distance between such a line and another element's has that error too, and shifts between like compounds should be surer. On the molecules by which we chose the PAW files, r²SCAN's shifts differed on average from those of all-electron PySCF, whose whole core relaxes, by 0.09 eV for Cl (3%; 7 molecules; 0.03 eV in the final-state part alone), 0.04 eV for Co (5%; 2 molecules; 0.17 eV in the final-state part alone) and 0.18 eV for Si (7%; 6 molecules; 0.11 eV in the final-state part alone). In tests on Al, Cu or Ru, a line moved by 0.02 eV on average and 0.07 at most with the holes twice as far apart, at the same coverage (6 holes, in PBEsol); by 0.01 eV on average and 0.02 at most with a finer k-mesh (6 holes, in PBEsol); by 0.04 eV on average and 0.14 at most with a cutoff of 600 eV and exact projectors (6 holes, in r²SCAN). At the top of a tall species the holes' distance moved one by 0.11 eV. No thicker slab of a metal was tested. No shift of a surface species from a free molecule was checked against measurements, and such a one also has the error of the face's vacuum level. The lines are for this coverage, and include the field of the species in the other cells. In three PBEsol tests outside metals, a quarter of the coverage moved a line by 0.14 to 0.37 eV, or 14 to 27% of the species' change to the vacuum level. A line also depends on its structure: bonds 0.02 Å shorter moved one molecule's Hf 4f by 0.22 eV.", "substrate": {"about": "Its own lines are of a hole in a supercell of 81 atoms of the bulk crystal, at the slab's calculated lattice. The scales' crystals have lattices of their own, so even a pure metal's line can differ a little from the one that sets its scale.", "binding_energy_eV": {"Co 2p3/2": {"r²SCAN": 778.54, "RPBE": 778.61, "PBEsol": 778.59}, "Si 2p3/2": {"r²SCAN": 99.39, "RPBE": 99.5, "PBEsol": 99.58}}, "clean_face's_work_function_eV": {"r²SCAN": 5.29, "RPBE": 5.06, "PBEsol": 5.2}, "work_function_with_the_species_in_r²SCAN_eV": 5.19}, "lines": [{"line": "Cl 2p3/2", "atom": "Cl1", "which_is": "Cl, bonded to Si and Co of the surface", "atoms_like_it_with_itself": 1, "bond_lengths_ang": {"surface Si": [2.16], "surface Co": [2.39]}, "height_over_the_clean_face's_outermost_heavy_atom_ang": 1.7, "binding_energy_eV": {"r²SCAN": 198.77, "RPBE": 198.82, "PBEsol": 198.87}, "shifts": [{"from": "free HCl's Cl bonded to H", "eV": {"r²SCAN": -3.32, "RPBE": -3.52, "PBEsol": -3.32}, "initial-state_part_in_r²SCAN_eV": 0.92, "final-state_part_in_r²SCAN_eV": -4.24}], "in_r²SCAN": {"bader_charge_without_and_with_the_hole_e": [-0.66, -0.09], "species'_gain_of_bader_electrons_with_the_hole": 0.43, "correction_for_the_hole's_images_already_included_eV": -0.01}}, {"line": "Co 2p3/2", "atom": "Co2", "which_is": "surface Co bonded to 7 Si, and to Cl of the species", "atoms_like_it_with_itself": 1, "bond_lengths_ang": {"Si": "2.30 to 2.39", "species Cl": [2.39]}, "height_over_the_clean_face's_outermost_heavy_atom_ang": -0.5, "binding_energy_eV": {"r²SCAN": 778.22, "RPBE": 778.27, "PBEsol": 778.28}, "shifts": [{"from": "the substrate's own line", "eV": {"r²SCAN": -0.33, "RPBE": -0.33, "PBEsol": -0.31}, "initial-state_part_in_r²SCAN_eV": -0.12, "final-state_part_in_r²SCAN_eV": -0.21}], "in_r²SCAN": {"bader_charge_without_and_with_the_hole_e": [-0.75, -0.51], "correction_for_the_hole's_images_already_included_eV": 0.0}}, {"line": "Si 2p3/2", "atom": "Si3", "which_is": "surface Si bonded to 3 Co and 3 Si, and to Cl of the species", "atoms_like_it_with_itself": 1, "bond_lengths_ang": {"Co": [2.22, 2.22, 2.33], "Si": [2.55, 2.59, 2.59], "species Cl": [2.16]}, "height_over_the_clean_face's_outermost_heavy_atom_ang": -0.1, "binding_energy_eV": {"r²SCAN": 99.5, "RPBE": 99.57, "PBEsol": 99.67}, "shifts": [{"from": "the substrate's own line", "eV": {"r²SCAN": 0.12, "RPBE": 0.08, "PBEsol": 0.1}, "initial-state_part_in_r²SCAN_eV": 0.22, "final-state_part_in_r²SCAN_eV": -0.1}], "in_r²SCAN": {"bader_charge_without_and_with_the_hole_e": [0.94, 0.0], "correction_for_the_hole's_images_already_included_eV": 0.0}}], "agreement_of_the_functionals": {"shifts_whose_sign_they_agree_on": 2, "shifts_whose_sign_they_disagree_on": 0, "other_shifts_within_0.1_eV_of_zero_in_one_or_more": 1, "their_mean_span": "0.09 eV, or 7% of the shifts' mean size"}, "clean_face's_top_atoms'_binding_energies_in_r²SCAN_eV": ["Si bonded to 3 Co and 3 Si, 0.0 Å deep: 98.54", "Co bonded to 7 Si, 0.7 Å deep: 778.24", "Si bonded to 4 Co and 3 Si, 1.4 Å deep: 99.23", "Si bonded to 4 Co, 2.9 Å deep: 99.33"], "structure": {"about": "In Å, with z along the outward normal. The atoms with lines are numbered, and the rest of the species and the slab's nearest atoms follow.", "cell_ang": [[11.259, 0.0, 0.0], [-5.629, 9.75, 0.0], [0.0, 0.0, 20.0]], "atoms": ["Cl1 0.00 0.00 0.00", "Co2 -0.89 0.51 -2.16", "Si3 1.10 -0.64 -1.75", "Co 2.90 0.48 -2.41", "Co 1.03 -2.76 -2.41", "Si -2.84 -0.62 -1.68", "Si -0.88 2.76 -1.68", "Si -2.72 1.57 -3.10", "Si -0.86 -1.66 -3.10", "Si 1.00 1.57 -3.10", "Si -0.87 0.50 -4.54", "Si 2.95 -1.70 -3.15"]}, "run_times": ["the ground state of a slab in VASP, in PBEsol and then RPBE and then r²SCAN (82 atoms): 2,320 s on 16 vCPUs (Intel Xeon).", "a core hole of a slab in VASP, in PBEsol and then RPBE and then r²SCAN, 3 runs (82 atoms): 1,010 to 2,396 s each on 16 vCPUs (AMD EPYC)."]}